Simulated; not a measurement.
{"formula": "Rb2PbHg2Te4", "space_group": "C2/m", "property": "spin–orbit splittings at the band edges", "method": {"name": "r²SCAN with spin–orbit coupling", "program": "dft", "known_error": "In our tests on 11 semiconductors with no atom heavier than tellurium, r²SCAN's split-off energies were typically 5% under the measured ones (in Carrier and Wei, arXiv:cond-mat/0403409), while its gaps are usually too narrow, and its spin splittings have had only one test against measurement (Sakano et al., arXiv:1205.3005)."}, "notes": ["The bands, and so the gap, were made self-consistent with spin–orbit coupling, with no atom moved.", "The crystal has an inversion, which with time reversal keeps every level twofold, so no band's spins are split.", "Coordinates of k are in the reciprocal axes of the conventional cell.", "The remaining notes are on the crystal's structure and ground state.", "Without spin–orbit coupling, a narrow gap in r²SCAN+rVV10 of a compound of Sb, Te, Hg or Tl can be too wide as well as too narrow."], "caution": "Some of these results are doubtful; see the notes after them.", "structure": {"cell": {"a": 17.233, "b": 4.656, "c": 8.606, "beta": 109.53}, "sites": [["Rb", "4i", 0.1292, 0, 0.5657], ["Pb", "2a", 0, 0, 0], ["Hg", "4i", 0.3345, 0, 0.0156], ["Te", "4i", 0.2038, 0, 0.1928], ["Te", "4i", 0.4877, 0, 0.2563]], "relaxed_in": "r²SCAN+rVV10", "starting_structure": "a calculated one from the Alexandria database"}, "values": {"r²SCAN_gap_without_the_coupling_eV": 0.72, "r²SCAN_gap_with_the_coupling_eV": 0.65, "valence_top_at": "near k = (0.3, 0.17, −0.52)", "conduction_bottom_at": "near k = (0.08, 0, −0.12)", "valence_spin_splitting_meV": 0, "valence_spin_splitting_coefficient_α_eV_Å": 0, "conduction_spin_splitting_meV": 0, "conduction_spin_splitting_coefficient_α_eV_Å": 0}, "ground_state": {"method": "r²SCAN+rVV10", "program": "dft", "energy_above_hull_meV_per_atom": 6, "magnetic_order": "none"}, "notes_on_the_results": {"notes": ["In so narrow a gap the coupling may have inverted the bands, which this calculation doesn't check.", "Without the coupling, neither edge is a threefold level that lies clear of the other bands, so no split-off energy is given."]}, "run_times": {"this_property": ["r²SCAN single point, 2 runs (9 atoms): 13 s (36 k-points) and 34 s (135 k-points) on 4 vCPUs (Intel Xeon).", "r²SCAN single point with band energies (9 atoms, 80 k-points, bands at 142 k-points): 22 s on 16 vCPUs (Intel Xeon).", "r²SCAN single point with band energies (9 atoms, 80 k-points, bands at 43 k-points): 38 s on 4 vCPUs (Intel Xeon).", "r²SCAN+SOC single point with band energies (9 atoms, 60 k-points, with a search for the band edges over many further k-points): 25 s on 16 vCPUs (Intel Xeon).", "Together these used 18 vCPU-minutes."]}}